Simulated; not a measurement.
{"formula": "AgTe", "space_group": "Pnma", "property": "an insulator's gap by GW with its levels iterated, and r²SCAN's screening held", "method": {"name": "evGW₀, starting from the crystal as relaxed in r²SCAN+rVV10", "program": "VASP 6.6.1; our DFT code", "as_run": ["evGW₀, by VASP on top of our DFT code's G₀W₀, on the structure that r²SCAN+rVV10 relaxed in our DFT code, without spin–orbit coupling or phonons. The levels in G are iterated, while the orbitals and the screening stay r²SCAN's."], "by_quantity": ["band gap, least direct gap: evGW₀"], "in_general": "The quasiparticle levels are put back into the Green's function until they reproduce themselves, while the orbitals and the screening stay r²SCAN's. That suits s and p semiconductors, and fails where r²SCAN's bands are poor. Spin–orbit coupling and phonons are left out. On nine simple solids it missed measured gaps, with phonons' effect removed, by 0.1 eV on average and 0.4 at worst. Our DFT code calculates the first step and VASP the further cycles. Our own scripts extrapolate the first step in plane waves and k-points, add the cycles' change, and interpolate onto denser bands."}, "notes": ["evGW₀, by VASP on top of our DFT code's G₀W₀, on the structure that r²SCAN+rVV10 relaxed in our DFT code, without spin–orbit coupling or phonons. The levels in G are iterated, while the orbitals and the screening stay r²SCAN's.", "Convergence: the first step is our DFT code's, extrapolated in its k-mesh and basis, with a remainder that is fitted to higher cutoffs in small cells. What the cycles add to it is VASP's, on 2 k-points with the screening cut off at 100 eV. The numerical error is about ±0.11 eV, its largest part from the cycles' k-mesh."], "values": {"band_gap_by_evGW₀_in_eV": 0.82, "least_direct_gap_by_evGW₀_in_eV": 0.85}, "structure": {"cell": {"a": 19.889, "b": 8.942, "c": 4.656}, "sites": [["Ag", "4c", 0.0579, 0.25, 0.2106], ["Ag", "4c", 0.3457, 0.25, 0.2152], ["Ag", "8d", 0.0688, 0.0039, 0.6088], ["Te", "4c", 0.2402, 0.25, 0.8106], ["Te", "4c", 0.4747, 0.25, 0.7989], ["Te", "8d", 0.1586, 0.0227, 0.069]], "relaxed_in": "r²SCAN+rVV10", "starting_structure": "a measured one from the Crystallography Open Database"}, "notes_on_the_results": {"notes": ["Band gap by evGW₀: 0.82 eV, indirect, from a point near k = (0, 0, 0.11) to Γ. At their nearest, the two edges' k-points lie 0.15 Å⁻¹ apart. The least direct gap is 0.85 eV, at Γ. Here k is in the reciprocal axes of the conventional cell.", "Between the two edge states r²SCAN gives a gap of 0.55 eV, one step of GW from it gives 0.77 and evGW₀ gives 0.82.", "One step keeps only the share Z of the correction, 0.75 at the top and 0.76 at the bottom, and iterating the levels restores part of the rest."], "on_the_method": {"caveats": ["The numerical error is about ±0.11 eV, its largest part from the cycles' k-mesh."], "uncertainty_of_the_calculation": {"band gap": "0.11 eV"}}}, "run_times": {"this_calculation": ["Our DFT code, G₀W₀@r²SCAN quasiparticle energies with their ground state, 3 runs (32 atoms): from 48 s (2 k-points, 2,161 bands, 100 eV screening cutoff) to 3.6 min (2 k-points, 2,303 bands, 105 eV screening cutoff) on 16 vCPUs (Intel Xeon), summing to 5.7 min.", "Our DFT code, G₀W₀@r²SCAN quasiparticle energies with their ground state, 3 runs (32 atoms): from 2.1 min (8 k-points, 2,161 bands, 100 eV screening cutoff) to 11 min (2 k-points, 8,164 bands, 260 eV screening cutoff) on 60 vCPUs (AMD EPYC), summing to 16 min.", "Our DFT code, r²SCAN+rVV10 single point with band energies (32 atoms, 30 k-points, bands at 2 k-points): 20 s on 16 vCPUs (Intel Xeon).", "Our DFT code, r²SCAN single point (32 atoms, 12 k-points): 37 s on 4 vCPUs (Intel Xeon).", "Our DFT code, r²SCAN single point (32 atoms, 48 k-points): 31 s on 16 vCPUs (Intel Xeon).", "Our DFT code, r²SCAN single point with band energies, 3 runs (32 atoms, 30 k-points): from 21 s (bands at 2 k-points) to 41 s (bands at 52 k-points) on 16 vCPUs, summing to 97 s.", "Our DFT code, r²SCAN+SOC single point with band energies (32 atoms, 20 k-points, with a search for the band edges over many further k-points): 63 s on 16 vCPUs (AMD EPYC)."]}}